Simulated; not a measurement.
{"formula": "C12H16CoN2O8", "space_group": "Imm2", "property": "surface energy and band edges", "of": {"face": "(1 0 1)", "terminations": ["2 H (out of CoH2), with H at 0.63 Å, 2 C at 0.73 Å, C3H2 at 1.67 Å, N (out of H2N) at 1.76 Å and C2H at 2.63 Å beneath it as cut", "2 H (out of H2N), with 2 O at 0.93 Å, 2 H at 1.53 Å, Co (out of CoH2) at 1.73 Å and H at 2.28 Å beneath it as cut"]}, "method": {"name": "r²SCAN+rVV10 on a slab", "program": "dft"}, "notes": ["The cut isn't flat, but goes round some atoms.", "The slab's two sides differ, so its energy and stress are their means, and any pair of numbers is in the order of the terminations.", "The slab is bare and stoichiometric. A learned potential (PET-OMat) chose its cut.", "The remaining notes are on the crystal's structure and ground state.", "Without a U, the gap in r²SCAN+rVV10 of a compound with moments on an open d shell can be several times too narrow.", "r²SCAN+rVV10 can choose the wrong magnetic order, or give one to a crystal that really has none."], "caution": "Some of these results are doubtful; see the notes after them.", "values": {"mean_surface_energy_J_per_m2": null, "ionisation_energy_eV": null, "electron_affinity_eV": null}, "structure": {"cell": {"a": 9.365, "b": 10.174, "c": 7.109}, "sites": [["N", "2a", 0, 0, -0.012], ["N", "2a", 0, 0, 0.381], ["H", "4c", 0.2205, 0, 0.0072], ["H", "4c", 0.2215, 0, 0.3593], ["H", "4d", 0, 0.2572, 0.3971], ["H", "4d", 0, 0.3777, 0.695], ["H", "8e", 0.1454, 0.2106, 0.7952], ["H", "8e", 0.2378, 0.1594, 0.6172], ["Co", "2a", 0, 0, 0.6846], ["C", "4c", 0.1217, 0, 0.0866], ["C", "4c", 0.1219, 0, 0.2818], ["C", "4d", 0, 0.3509, 0.0479], ["C", "4d", 0, 0.3637, 0.3955], ["C", "4d", 0, 0.4313, 0.2251], ["C", "4d", 0, 0.4318, 0.5644], ["O", "8e", 0.1192, 0.3181, 0.9801], ["O", "8e", 0.1518, 0.1443, 0.6949]], "relaxed_in": "r²SCAN+rVV10", "starting_structure": "a measured one from the Crystallography Open Database", "slab": {"atoms": 156, "thickness_A": 22.6, "surface_cell": {"a": 7.79, "b": 7.79, "gamma": 81.5}}}, "ground_state": {"method": "r²SCAN+rVV10", "program": "dft", "energy_above_hull_meV_per_atom": 151, "magnetic_order": "antiferromagnetic"}, "notes_on_the_results": {"notes": ["As cut, the slab has an electric field inside, from a polar cut or from charge that passes between its sides, and it wasn't relaxed. Another termination of this face needn't have one. Such a field tilts a slab's levels, and makes its energy depend on its thickness. So its figures are unreliable, and none is given as a value.", "The cut breaks 1.7 N–Co (2.16 Å) bonds per nm², besides 3.3 H···O (1.67 Å) hydrogen bonds, for the two new faces together.", "The remaining notes are on the crystal's structure and ground state.", "In its magnetic order, a distortion strains the crystal by up to 0.4% and shifts atoms by up to 0.01 Å, which is averaged out in the structure that is given."], "on_the_method": {"known_error": "None applies, since it gives no value."}}, "run_times": {"this_property": ["The learned potential PET-OMat, first guess at the structure, which DFT may not use (78 atoms): 29 s on 4 vCPUs (AMD EPYC).", "The learned potential PET-OMat, screening and relaxations of candidate slabs, 8 runs: from 9 s (at most 96 atoms) to 17 min (at most 200 atoms, 3 faces) on 16 vCPUs, summing to 54 min.", "r²SCAN+rVV10 single point, 16 runs (spin-polarised): from 33 s (78 atoms, 3×3×3 k-mesh) to 20 min (234 atoms, 35 k-points, cell with vacuum) on 16 vCPUs (AMD EPYC), summing to 1.9 h.", "r²SCAN+rVV10 single point with band energies (78 atoms, 12 k-points, bands at 1 k-point, spin-polarised): 34 s on 16 vCPUs (AMD EPYC).", "HSE06 single point with band energies (78 atoms, 12 k-points, bands at 1 k-point, spin-polarised): 98 s on 32 vCPUs (AMD EPYC).", "Together these used 46 vCPU-hours.", "These runs were for 4 cuts of its faces together."]}}